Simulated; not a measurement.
{"formula": "FeNi2RhN", "space_group": "P4/mmm", "property": "Bader charges", "method": {"name": "r²SCAN, with Bader's analysis of the density", "program": "our DFT code", "known_error": "In our tests on over 100 crystals, our DFT code's and VASP's mean charges of an element differed by 0.01 e in the median, and by about 0.3 e at most, in perchlorates, where our DFT code's match a calculation with all the electrons."}, "notes": ["A Bader charge is not an oxidation state: in a salt it's usually smaller, and in an alloy it also counts how the atoms share the space.", "Our own script averages the atoms' charges, and gives any maximum of the density on a bond between two like atoms of a non-metal or metalloid to those atoms.", "Electrons between the atoms, as in an electride, count as an atom's unless the density has a maximum there.", "The remaining notes are on the crystal's structure and ground state.", "r²SCAN can give a metal moments that are too large, or that the real one lacks, and can choose the wrong order."], "caution": "The crystal's structure or ground state is in some doubt; see the notes after the results.", "values": {"mean_charges_e": {"Fe": 0.93, "Ni": 0.44, "Rh": -0.48, "N": -1.33}, "mean_basin_volumes_Å3": {"Fe": 9.5, "Ni": 9.9, "Rh": 16.9, "N": 7.9}}, "structure": {"cell": {"a": 3.749, "c": 3.858}, "sites": [["Fe", "1a", 0, 0, 0], ["Ni", "2e", 0, 0.5, 0.5], ["Rh", "1c", 0.5, 0.5, 0], ["N", "1b", 0, 0, 0.5]], "relaxed_in": "r²SCAN", "starting_structure": "a calculated one from the Alexandria database"}, "ground_state": {"method": "r²SCAN", "program": "our DFT code", "energy_above_hull_meV_per_atom": 59, "magnetic_order": "ferromagnetic"}, "notes_on_the_results": {"notes": ["The remaining notes are on the crystal's structure and ground state.", "The ground state leaves out spin–orbit coupling, which is strong on Rh, and can change or remove the moments, and with them the order and any gap."]}, "run_times": {"this_property": ["Our DFT code, r²SCAN single point with Bader charges (5 atoms, 1,568 k-points, spin-polarised): 44 s on 4 vCPUs (Intel Xeon)."]}}